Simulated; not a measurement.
{"material": "amorphous In₂O₃", "defect": "interstitial H", "method": "These results are calculated by density functional theory, in the hybrid HSE06 unless a key names another functional. The film is modelled by 6 periodic cells, with no surface, which were chosen from 8 for a low energy and a wide gap. First the learned potential PET-MAD-S 1.6 quenched them from the melt at about 60 K/ps, with springs to keep hot anions from pairing. r²SCAN then aged each by keeping whichever of over 100 local disturbances lowered it, and r²SCAN+rVV10 relaxed it to zero stress. Plain r²SCAN then relaxed its atoms once more. Each site is a random hollow of a cell. The film only relaxes about the defect, and isn't melted or annealed with it, so an impurity that was there during growth may be bonded otherwise. The search can move the defect by a bond or more, and to another place at each charge. Our plane-wave PAW DFT code relaxed each charge at fixed volume and spin, first in r²SCAN (500 eV) from distorted starts and from the neighbouring charges' structures, and then in HSE06 (450 eV) from the best of those, at the k-point (¼, ¼, ¼), with Γ too for the band edges. Spin–orbit coupling and zero-point motion are left out. Charged cells have Kumagai and Oba's correction, and vertical levels that of Gake et al., both in our own code, with the film's dielectric constants from perturbation theory in r²SCAN, at Γ in one to three of its cells.", "known_error": "In our tests, mostly on vacancies, H and main-group guests in oxides and nitrides, a site's thermodynamic level in HSE06 moved by 0.05 eV in VASP at the same structures (root mean square), by 0.2 in a cell four times as large, and by 0.2 with 60% more starts, which moved a mean of six sites by 0.1. Most hardly moved, and a few by 1 eV or more. Those starts moved HSE06's vertical levels by 0.4 eV, and formation energies in both HSE06 and r²SCAN by 0.2, apart from two sites in Si₃N₄. Where we compared them, HSE06's gaps of such cells lay from about 1.5 eV under measured ones (SiO₂ and AlN) to about 1 over (Nb₂O₅), so whether a level near an edge is in a real film's gap isn't settled.", "check_against_measurements": "In HSE06, eleven vertical levels in amorphous oxides were 0.9 eV from measured absorption, photoemission and detrapping energies (root mean square), which misses our bar of 0.6, though an absorption also has the attraction that these leave out. The error in a change was 1.2 eV, against 2.1 for predicting none. HSE06's thermodynamic levels in two silicate glasses failed against redox potentials in melts: under 80% of pairs were in order, and changes were worse than predicting none. A melt compensates each charge and these cells don't, and the errors follow the defect's charge, by about 1 eV for each unit.", "definitions": "A level is the Fermi level at which two relaxed charges are equal in energy, whatever barrier lies between them. A vertical level keeps the atoms of its first charge, and has no attraction between electron and hole. Each method's edges are its own highest filled and lowest empty levels of the same cell with nothing added. They can be tail states, and they and the film's own traps can lie on the miscoordinated atoms that a fast quench leaves. U is the level at which a charge gains an electron less that at which it loses one. It is given only at sites where every carrier is on or beside the defect, so its mean needn't be the difference of the mean levels. A carrier counts as spread if under about half of it lies in a sphere of 15 atoms' volume. So small a cell can't hold a shallow, hydrogen-like state. A state with no unpaired electron is spin-restricted. Each method has its own state of each charge, which is the lowest that it found, except that one with a spread carrier has to be 0.7 eV lower to count, and one with a carrier trapped elsewhere 0.5 eV. Charges that weren't tried can be lower, as the film itself can trap further carriers. A bond is any contact within 0.45 Å of the covalent radii's sum that no third atom bridges at over 80°. Formation energies have the Fermi level at the method's own valence edge, and exchange atoms with H₂ molecules. They leave out what the glass itself gained, where undoing the defect shows a gain. An atom's spin or share is that in its Voronoi cell.", "charges_tried": ["+1", "0", "−1"], "site": "2 of 6", "place_angstrom": [7.72, 8.92, 3.03], "the_host_cells_atoms_by_number_of_bonds_in_r2scan": {"In": {"5": 19, "6": 22, "7": 1}, "O": {"3": 18, "4": 45}}, "structure_before_relaxing_made_from_the_r2scan_host": {"lattice_angstrom": [[11.011, 0.068, -0.165], [0.068, 11.144, -0.133], [-0.165, -0.133, 11.095]], "positions_angstrom": {"In1": [7.03, -0.02, 6.07], "In2": [4.35, 1.04, 2.38], "In3": [1.5, 3.74, 6.11], "In4": [4.07, 0.59, 5.66], "In5": [9.76, 1.9, 5.85], "In6": [2.06, 3.99, 1.46], "In7": [8.96, 6.76, 9.19], "In8": [4.43, 3.68, 4.16], "In9": [1.28, 1.37, 3.25], "In10": [10.32, 9.56, 10.02], "In11": [4.22, 0.92, 9.65], "In12": [7.34, 2.62, 3.41], "In13": [8.69, 1.76, 9.04], "In14": [-0.02, 4.13, 9.11], "In15": [7.25, 8.34, 1.1], "In16": [4.7, 8.83, 3.57], "In17": [3.18, 4.11, 9.5], "In18": [10.09, 4.4, 3.82], "In19": [7.63, 0.73, 0.72], "In20": [4.25, 5.98, 6.35], "In21": [1.49, 9.85, 4.96], "In22": [9.9, 9.94, 6.85], "In23": [6.92, 6.03, 3.45], "In24": [5.56, 6.45, 9.33], "In25": [1.92, 6.56, 4.07], "In26": [0.68, 6.75, 7.15], "In27": [6.13, 3.58, 0.26], "In28": [6.62, 7.95, 6.31], "In29": [1.81, 6.92, 10.54], "In30": [9.26, 10.92, 3.19], "In31": [5.74, 3.12, 7.5], "In32": [9.79, 3.22, 0.81], "In33": [9.64, 7.81, 4.27], "In34": [10.13, 6.5, 1.19], "In35": [7.06, 9.64, 9.37], "In36": [8.12, 4.97, 6.66], "In37": [1.24, 9.05, 1.87], "In38": [1.43, 0.95, 7.62], "In39": [1.14, 0.89, 10.77], "In40": [4.53, 5.98, 1.22], "In41": [3.15, 8.77, 7.74], "In42": [4.33, 9.76, 0.11], "O43": [5.11, 10.19, 2.05], "O44": [9.52, 5.24, 10.54], "O45": [8.65, 11.01, 9.92], "O46": [2.85, 0.16, 3.95], "O47": [2.54, 7.28, 6.13], "O48": [4.61, 4.86, 8.09], "O49": [2.59, 8.57, 3.64], "O50": [8.52, 7.2, 2.42], "O51": [8.08, 10.14, 1.71], "O52": [0.18, 7.49, 3.02], "O53": [2.35, 1.99, 9.32], "O54": [7.79, 3.33, 7.94], "O55": [5.53, 1.05, 7.16], "O56": [5.88, -0.08, 10.57], "O57": [8.72, 9.61, 4.87], "O58": [3.71, 6.19, 10.29], "O59": [3.35, 0.65, 0.51], "O60": [6.16, 1.99, 1.69], "O61": [5.39, 7.1, 4.83], "O62": [9.91, 8.45, 8.28], "O63": [7.83, 2.53, 10.87], "O64": [9.98, 5.62, 7.68], "O65": [8.27, 4.38, 2.69], "O66": [6.4, 5.63, 0.02], "O67": [8.12, 6.62, 5.2], "O68": [0.27, 2.66, 4.56], "O69": [1.69, 4.87, 7.91], "O70": [3.0, 2.7, 2.93], "O71": [0.55, 10.55, 0.57], "O72": [0.06, 2.7, 7.42], "O73": [5.48, 9.96, 5.2], "O74": [7.41, 9.51, 7.35], "O75": [1.59, 7.82, 8.71], "O76": [5.72, 7.46, 2.23], "O77": [2.99, 4.85, 5.04], "O78": [5.36, 1.8, 4.26], "O79": [8.74, 3.63, 5.21], "O80": [0.32, 10.54, 3.27], "O81": [2.81, 2.13, 6.41], "O82": [2.68, 5.85, 2.25], "O83": [4.92, 7.66, 7.63], "O84": [0.08, 0.13, 6.09], "O85": [0.31, 5.56, 5.18], "O86": [8.73, 0.65, 7.25], "O87": [5.87, 4.4, 5.75], "O88": [5.76, 8.32, 10.48], "O89": [10.94, 4.69, 1.92], "O90": [8.12, 1.07, 4.62], "O91": [10.43, 2.46, 10.0], "O92": [9.04, 1.66, 2.17], "O93": [0.21, 7.83, 0.25], "O94": [3.97, 3.93, 0.47], "O95": [3.68, 10.12, 9.2], "O96": [0.08, 8.41, 5.86], "O97": [0.82, 2.22, 1.38], "O98": [8.41, 8.28, 10.51], "O99": [1.36, 4.76, 10.62], "O100": [7.26, 6.47, 7.96], "O101": [0.39, 10.95, 8.88], "O102": [2.91, 8.42, 0.78], "O103": [5.14, 2.74, 9.5], "O104": [5.55, 4.65, 2.72], "O105": [2.72, 10.44, 6.56], "H106": [7.72, 8.92, 3.03]}}, "gap_in_hse06_ev": 2.09, "gap_in_r2scan_ev": 1.08, "levels": [{"charges": "+1/0", "above_valence_edge_in_hse06_ev": null, "below_conduction_edge_in_hse06_ev": null, "notes_on_hse06": ["Here there is no value, as a carrier is spread over the cell at charge 0."]}, {"charges": "0/−1", "above_valence_edge_in_hse06_ev": null, "below_conduction_edge_in_hse06_ev": null, "notes_on_hse06": ["Here there is no value, as a carrier is spread over the cell at charge 0 and −1."]}], "states_in_hse06": [{"charge": "+1", "unpaired_electrons": 0, "carriers": "on or beside the defect", "lowest_of_the_charges_tried_at_fermi_levels": "throughout the gap", "formation_energy_in_hse06_ev": -3.43, "formation_energy_in_r2scan_ev": -2.6, "correction_included_in_hse06_ev": 0.13, "bonds_of_the_added_H": "O at 0.99 Å", "unpaired_electrons_tried_in_either_method": [0], "starts": {"HSE06": 1, "r²SCAN": 13}, "largest_force_ev_per_angstrom": 0.033, "relaxed_positions_of_atoms_that_moved_over_0.15_angstrom": {"In2": [4.27, 1.17, 2.34], "In15": [7.3, 8.17, 1.05], "O51": [7.75, 10.13, 1.8], "H106": [6.13, 10.29, 2.12]}}, {"charge": "0", "unpaired_electrons": 1, "carriers": "some spread over the cell", "bonds_of_the_added_H": "O at 1.00 Å", "atoms_with_most_spin": [{"atom": "In33", "spin": 0.02, "from_the_added_atom_angstrom": 4.9, "bonds": "O at 2.11, O at 2.11, O at 2.14, O at 2.14, O at 2.25 Å"}], "unpaired_electrons_tried_in_either_method": [1], "starts": {"HSE06": 2, "r²SCAN": 24}, "largest_force_ev_per_angstrom": 0.031, "relaxed_positions_of_atoms_that_moved_over_0.15_angstrom": {"In2": [4.27, 1.17, 2.34], "In15": [7.3, 8.17, 1.05], "In22": [9.8, 9.88, 6.75], "O51": [7.73, 10.14, 1.8], "H106": [6.13, 10.29, 2.12]}}, {"charge": "−1", "unpaired_electrons": 0, "carriers": "some spread over the cell", "bonds_of_the_added_H": "O at 1.00 Å", "unpaired_electrons_tried_in_either_method": [0], "starts": {"HSE06": 1, "r²SCAN": 15}, "largest_force_ev_per_angstrom": 0.027, "relaxed_positions_of_atoms_that_moved_over_0.15_angstrom": {"In2": [4.26, 1.17, 2.34], "In11": [4.3, 0.92, 9.5], "In15": [7.29, 8.16, 1.04], "In22": [9.78, 9.88, 6.74], "O51": [7.72, 10.13, 1.79], "H106": [6.12, 10.3, 2.11]}}]}